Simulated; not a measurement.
{"material": "amorphous Ge₂₄Sb₁₉Se₄₄S₁₃", "family": "infrared chalcogenide glasses", "design": {"base": "Se", "second": "Ge", "second_percent": 24, "third": "S", "third_percent": 13, "fourth": "Sb", "fourth_percent": 19}, "nominal_atomic_percent": {"Ge": 24.0, "S": 13.0, "Sb": 19.0, "Se": 44.0}, "method": "One cell of this glass, which learned potentials quenched from the melt and DFT then relaxed. One cell's values scatter about the glass's. The melts were cooled under a load, which was chosen to bring six trial glasses near their measured densities. So fast a quench leaves more disorder than a real glass has, and the composition may really crystallise or unmix. VASP then calculated the cells in r²SCAN+rVV10 at one k-point, without spin. A learned potential proposes how the ions follow a strain or a field, and directions in which it slides are pinned. That can leave one cell's modulus a fifth too high. The moduli are Voigt's averages, an upper bound. Neighbours are counted within 0.4 Å of the sum of their covalent radii but not across four-membered rings, and their means are over the atoms. The mean bond length averages each kind of bond's median. The formation energy is from the elements' crystals and molecules, with no correction. The electrons' responses are plain r²SCAN's. The spectrum is of independent electrons on a finer mesh, with the empty bands raised by HSE06's shift. Tauc's line is fitted where α is 100,000 to 400,000 per cm. The index is at 1550 nm, from that spectrum alone. The index leaves out the defects' absorption, below the Tauc gap or under 0.25 eV in r²SCAN. A nearly gapless cell's index can be a fifth from the others'.", "check_against_measurements": {"summary": "Against measurements on chalcogenide films and glasses, this method's mean error, and its root-mean-square error in a change, were: density 3% low and 4% (32 cases, and 1 with no value); Young's modulus 14% low and 20% (32 cases); index 7% high and 11% (18 cases); dielectric constant κ 4% high and 24% (8 cases, and 2 with no value); Tauc gap 22% low and 29% (27 cases). Over amorphous materials of all sorts, they were 1% high and 2% for 50 bond lengths, and 1% high and 13% for 53 coordination numbers. Between like materials the Tauc gap did no better than predicting no change. There were too few cases to judge dielectric constant κ. No formation energy or thermal conductivity was compared.", "properties": {"density": {"bar": "met", "least_change_taken_as_resolved": "10%"}, "Young's modulus": {"bar": "missed, with an error in a change of 20%, against a bar of 13% and 44% for predicting no change", "least_change_taken_as_resolved": "22%"}, "refractive index": {"bar": "missed, with an error in a change of 11%, against a bar of 3.5% and 22% for predicting no change", "least_change_taken_as_resolved": "13%"}, "mean bond length": {"bar": "missed, with an error in a change of 2.7% among films, against a bar of 2% and 22% for predicting no change", "least_change_taken_as_resolved": "4%"}, "mean coordination number": {"bar": "missed, with an error in a change of 13% (15% among films), against a bar of 10% and 69% for predicting no change", "least_change_taken_as_resolved": "17%"}}, "failed": {"Tauc gap, between like materials": "an error in a change of 29%, against a bar of 9% and 24% for predicting no change"}}, "atoms_in_the_cell": {"Ge": 25, "S": 13, "Sb": 20, "Se": 45}, "density_g_per_cm3": 4.654, "youngs_modulus_gpa": 24.03, "mean_coordination": 2.718, "mean_bond_length_angstrom": 2.502, "formation_energy_ev_per_atom": -0.174, "bulk_modulus_gpa": 16.633, "shear_modulus_gpa": 9.542, "failures": [], "structure_from_the_learned_potential": {"cubic_cell_side_angstrom": 14.245, "positions_angstrom": {"Ge": [[2.275, 4.657, 8.335], [14.056, 9.901, 7.363], [3.15, 1.152, 8.3], [3.262, 11.906, 6.971], [11.437, 7.686, 8.519], [11.717, 0.364, 10.7], [12.612, 8.5, 1.26], [1.632, 9.496, 0.049], [5.826, 11.956, 10.641], [9.989, 6.585, 2.68], [1.223, 13.765, 3.123], [10.416, 3.371, 9.114], [9.409, 9.99, 1.705], [9.637, 13.635, 9.637], [5.467, 0.468, 5.728], [8.424, 12.479, 12.64], [3.178, 6.601, 13.507], [3.447, 4.927, 5.572], [3.064, 12.503, 4.482], [8.666, 13.381, 0.857], [5.221, 0.219, 10.994], [8.568, 6.066, 10.939], [1.923, 12.873, 13.789], [10.025, 0.975, 6.605], [6.061, 4.878, 12.312]], "S": [[8.942, 4.675, 3.025], [4.987, 13.397, 3.842], [6.226, 11.616, 12.894], [7.687, 3.944, 6.404], [7.049, 4.315, 10.447], [13.281, 9.429, 13.575], [10.731, 13.961, 1.684], [0.028, 3.497, 12.828], [1.361, 4.552, 6.275], [2.141, 11.053, 12.607], [0.921, 9.949, 9.22], [1.304, 7.553, 12.883], [5.387, 12.731, 7.357]], "Sb": [[6.701, 8.816, 13.132], [11.814, 11.485, 13.289], [13.61, 1.505, 14.148], [0.002, 5.177, 0.365], [13.553, 12.64, 10.557], [7.374, 5.643, 4.714], [8.027, 10.755, 9.636], [13.357, 5.509, 10.2], [4.953, 5.587, 2.677], [7.213, 11.048, 6.808], [0.622, 9.842, 3.835], [8.871, 8.074, 5.589], [13.727, 13.805, 7.871], [10.348, 12.994, 3.878], [6.335, 8.422, 10.229], [3.211, 9.325, 7.913], [0.035, 2.657, 3.75], [8.053, 2.314, 13.846], [10.117, 4.676, 6.751], [3.514, 1.535, 12.739]], "Se": [[9.593, 10.013, 13.585], [5.819, 8.95, 6.567], [3.9, 13.939, 0.32], [12.195, 7.804, 10.734], [12.723, 5.869, 7.656], [1.769, 2.648, 9.532], [5.362, 1.565, 9.025], [3.02, 1.213, 5.983], [4.54, 4.954, 7.677], [1.531, 6.491, 9.578], [0.176, 7.589, 2.464], [2.697, 4.847, 0.844], [11.273, 0.989, 12.965], [2.349, 13.203, 8.877], [4.393, 3.425, 4.004], [4.05, 5.749, 11.504], [3.095, 10.361, 3.36], [0.873, 8.305, 5.944], [11.209, 7.233, 4.567], [0.008, 11.904, 6.119], [10.428, 4.416, 11.237], [8.131, 8.13, 2.398], [11.475, 2.592, 5.744], [5.637, 3.23, 14.001], [8.539, 0.337, 4.88], [9.115, 7.253, 8.146], [11.162, 6.717, 0.608], [0.316, 12.473, 1.27], [1.886, 1.645, 2.199], [11.687, 9.716, 7.368], [13.426, 0.245, 4.221], [8.121, 11.751, 2.701], [4.455, 8.327, 0.273], [12.662, 3.458, 1.83], [3.538, 6.951, 4.332], [11.393, 11.099, 10.764], [12.505, 2.226, 9.365], [4.208, 10.06, 10.341], [1.103, 0.257, 12.215], [7.544, 0.664, 11.797], [11.604, 10.235, 2.57], [8.775, 1.594, 8.588], [7.22, 0.881, 1.57], [7.705, 6.175, 13.428], [11.045, 13.217, 7.436]]}}, "structure_relaxed_by_dft": {"cubic_cell_side_angstrom": 14.315, "positions_angstrom": {"Ge": [[2.405, 4.746, 8.389], [14.009, 9.986, 7.229], [3.26, 1.191, 8.377], [3.288, 11.991, 7.024], [11.557, 7.624, 8.543], [11.792, 0.378, 10.81], [12.451, 8.752, 1.399], [1.426, 9.638, 14.255], [5.222, 11.942, 10.792], [10.178, 6.512, 2.539], [1.459, 13.988, 3.042], [10.493, 3.286, 9.043], [9.326, 10.289, 2.152], [9.675, 13.597, 9.89], [5.616, 0.414, 5.783], [8.202, 12.416, 12.837], [3.223, 6.761, 13.498], [3.564, 5.078, 5.565], [3.057, 12.604, 4.507], [8.233, 13.215, 1.011], [5.367, 0.266, 11.146], [8.746, 6.061, 10.961], [1.947, 13.01, 13.715], [9.913, 0.738, 6.694], [6.189, 4.91, 12.323]], "S": [[9.026, 4.661, 2.962], [5.026, 13.457, 3.914], [5.984, 11.535, 13.038], [7.825, 3.947, 6.384], [7.13, 4.388, 10.416], [13.317, 9.504, 13.601], [10.414, 13.733, 1.594], [14.225, 3.7, 12.973], [1.494, 4.63, 6.328], [2.053, 11.205, 12.504], [0.852, 10.031, 9.073], [1.349, 7.694, 12.834], [5.415, 12.778, 7.412]], "Sb": [[6.756, 8.971, 13.062], [11.969, 11.625, 13.463], [13.809, 1.574, 14.186], [14.035, 5.344, 0.496], [13.583, 12.67, 10.55], [7.493, 5.645, 4.678], [7.703, 11.004, 9.882], [13.522, 5.427, 10.158], [4.837, 5.672, 2.462], [7.21, 11.015, 6.979], [0.518, 9.93, 3.705], [9.125, 7.983, 5.543], [13.661, 13.888, 7.85], [10.868, 13.327, 3.942], [6.338, 8.447, 10.152], [3.11, 9.302, 7.849], [0.761, 2.971, 3.598], [8.146, 2.278, 14.145], [10.259, 4.516, 6.633], [3.63, 1.703, 12.798]], "Se": [[9.851, 10.183, 14.106], [5.832, 8.887, 6.841], [4.001, 13.963, 0.111], [12.348, 7.707, 10.753], [12.892, 5.884, 7.624], [1.879, 2.742, 9.58], [5.444, 1.627, 9.115], [3.229, 1.292, 6.052], [4.65, 5.132, 7.688], [1.586, 6.531, 9.655], [0.318, 7.787, 2.244], [2.789, 5.027, 0.838], [11.464, 1.01, 13.076], [2.342, 13.334, 8.877], [4.482, 3.56, 3.988], [4.135, 5.755, 11.567], [3.058, 10.446, 3.419], [0.55, 8.339, 5.762], [11.421, 7.216, 4.426], [14.141, 12.035, 6.019], [10.532, 4.287, 11.172], [8.37, 8.1, 2.314], [11.353, 2.279, 5.677], [5.721, 3.238, 14.008], [8.563, 14.003, 5.046], [9.259, 7.092, 8.098], [11.401, 6.539, 0.462], [0.415, 12.686, 1.246], [2.294, 1.639, 1.944], [11.655, 9.735, 7.504], [13.976, 0.711, 4.241], [7.41, 11.58, 2.588], [4.645, 8.362, 0.218], [12.972, 3.603, 2.126], [3.606, 7.064, 4.275], [11.334, 11.229, 10.94], [12.581, 2.135, 9.34], [3.886, 9.332, 10.335], [1.064, 0.417, 12.228], [7.678, 0.628, 12.074], [10.973, 10.735, 3.794], [8.79, 1.515, 8.68], [7.034, 0.86, 1.674], [7.839, 6.141, 13.434], [11.047, 13.151, 7.649]]}}, "run_times": ["melt and quench on a learned NEP in LAMMPS, and an anneal on PET-MAD-S 1.6, 6 runs (97 to 103 atoms): 699 to 1,122 s each on 4 vCPUs (AMD EPYC, Intel Xeon).", "r²SCAN+rVV10 relaxation in VASP, 6 runs (97 to 103 atoms): 820 to 1,772 s each on 16 vCPUs (AMD EPYC, Intel Xeon).", "r²SCAN response to a field in VASP, 4 runs (97 to 103 atoms): 961 to 1,922 s each on 16 vCPUs (AMD EPYC, Intel Xeon).", "r²SCAN+rVV10 force constants in VASP, 4 runs (97 to 103 atoms): 465 to 779 s each on 16 vCPUs (AMD EPYC).", "r²SCAN+rVV10 elastic constants in VASP, 6 runs (97 to 103 atoms): 582 to 1,053 s each on 16 vCPUs (AMD EPYC, Intel Xeon).", "HSE06 levels in VASP, 4 runs (97 to 103 atoms): 128 to 202 s each on 16 vCPUs (Intel Xeon).", "r²SCAN optical spectrum in VASP, 4 runs (97 to 103 atoms): 528 to 968 s each on 16 vCPUs (AMD EPYC, Intel Xeon)."]}